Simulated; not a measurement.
{"step": "H in the O vacancy → the vacancy + H on a nearby anion, in a cell of charge +1", "site": "a vacancy of O", "place": "0.7 Å into the amorphous Al₂O₃ from interface 1, amorphous InGaZn₄O₇ under amorphous Al₂O₃", "stack": "amorphous Al₂O₃ on amorphous InGaZn₄O₇", "series": ["the reactions of one O vacancy (at O94, a vacancy of O) in a stack of amorphous Al₂O₃ on amorphous InGaZn₄O₇, by the reagent", "the step H in the O vacancy → the vacancy + H on a nearby anion, in a cell of charge +1, at the O vacancy of amorphous Al₂O₃ in a stack of amorphous Al₂O₃ on amorphous InGaZn₄O₇, by its depth at interface 1, amorphous InGaZn₄O₇ under amorphous Al₂O₃"], "model": "The clean cell has 273 atoms and is 11.0 × 11.0 Å in the plane. It repeats 14 Å of amorphous InGaZn₄O₇ and 11 Å of amorphous Al₂O₃, with no vacuum. The periodic stack has 14 Å of amorphous InGaZn₄O₇ and 11 Å of amorphous Al₂O₃, with two abrupt interfaces and no hydrogen. Both glasses were melted and quenched together, with walls to keep their cations from mixing, on the learned potential NEP89, and then annealed on the learned potential PET-MAD, while a restraint kept the layers from polarising along the normal. This one was chosen from 10 that r²SCAN relaxed, by their energies, gaps, built-in fields and odd coordinations. r²SCAN aged it by keeping whichever of 490 local disturbances lowered it, and relaxed its atoms and its period at a fixed area. The disorder of so small a cell leaves a built-in field of about 0.6 V/nm in the amorphous Al₂O₃, in r²SCAN. It is one model of many possible local structures.", "method": "Plane-wave PAW DFT in our DFT code, with waves that fade out about a cutoff of 510 eV and end at 561, the one k-point (¼, ¼, ¼) and 0.01 eV of Gaussian smearing. A model of springs sketched routes for this step, with its possible partners and the sides from which they meet. A learned potential followed those, and proposed 4 routes. The meta-GGA r²SCAN took a single point at each one's top, and relaxed the ends of the lowest 3, with all atoms free in a fixed lattice. It ran a climbing-image nudged elastic band of five inner images on 1 of them. The screened hybrid HSE06 then relaxed that route's ends and band again. The values in the double range-separated hybrid HISS are single points on HSE06's structures. A charge's periodic images are removed by this study's own solution of Komsa and Pasquarello's model for layered dielectrics. A band edge is the bulk's in the same functional, lined up by the potential in its layer. Every functional's start, top and end were solved with a search for lower electronic states. This is one step at one site of one model, and another mechanism can be lower. The energies have no vibrations, tunnelling or temperature.", "known_errors": "Against 10 measured activation energies of H₂'s reaction with dangling bonds and of the H's loss, with zero-point terms, HSE06 was 0.35 eV off on average (16% of their size). That missed our marks, but beat predicting no change between like cases. The others' mean misses were: HISS 0.36 eV (17%), r²SCAN 0.39 eV (18%). At the Si and Ge of a channel, its barriers counted from H₂ in the gas were on average 0.33 eV too low (21%), and its energies to free an H atom 0.48 eV too high (18%). Some of the measured barriers count from H₂ dissolved in the oxide, which could move that first error by 0.1 eV (6%) either way. Those are all in Si, SiGe, SiC or SiO₂, and no other material's, passivant's or step's energy was checked. In 162 cases drawn at random, a wider search from another seed found a top over 0.1 eV lower in r²SCAN for 11, by up to 1.05 eV (65% of its barrier). In 124 cases, VASP's r²SCAN barrier on the same structures differed by 0.01 eV on average (0.9%).", "notes": ["In r²SCAN another route's end, with the products placed otherwise, lies 0.49 eV under this one's, so the barrier from there is that much higher."], "conventions": "The reaction energy is the end's less the start's. Each is this route's own local minimum, with the reactants or the products side by side, and their lowest form can lie well under it. Atoms keep their numbers in the clean stack, but for added ones and the site's own H, which follow those, and z runs across the layers. Each near atom is given in one periodic image, so a bond may cross the cell's edge. An IAO charge is an atom's charge in our DFT code's intrinsic atomic orbitals. This thin cell's gap is wider than the bulk's, so it can hold a carrier on atoms that it would leave in a thick layer.", "bonds_in_HSE06": {"broken": ["Zn48–O96", "Al157–H274", "Al163–H274"], "formed": ["Zn48–Al157", "O96–H274"]}, "barrier_eV": {"HSE06": 1.75, "HISS": 2.03, "r²SCAN": 1.75}, "reverse_barrier_eV": {"HSE06": 0.88, "HISS": 0.91, "r²SCAN": 0.79}, "reaction_energy_eV": {"HSE06": 0.87, "HISS": 1.12, "r²SCAN": 0.96}, "agreement_of_the_functionals": {"spread_of_the_barrier": "0.28 eV, or 16% of HSE06's barrier", "all_give_the_reaction_energy_one_sign": true}, "paths": {"HSE06": {"distance_along_it_angstrom": [0.0, 0.91, 1.67, 2.92, 3.92, 5.34, 6.07], "uncorrected_energy_eV": [0.0, 0.01, -0.01, 0.3, 1.76, 0.94, 0.87], "lengths_angstrom": {"Zn48–O96": [2.01, 2.15, 2.9, 2.69, 2.64, 2.74, 2.37], "Zn48–Al157": [3.47, 3.55, 3.64, 3.21, 3.03, 2.79, 2.71], "O96–H274": [2.88, 2.88, 2.87, 2.46, 1.36, 0.98, 1.01], "Al157–H274": [1.85, 1.82, 1.78, 1.89, 2.61, 3.74, 4.09], "Al163–H274": [1.77, 1.76, 1.75, 1.85, 2.06, 2.37, 2.38], "O245–H274": [2.9, 2.98, 3.01, 2.9, 2.59, 1.74, 1.52]}}, "r²SCAN": {"distance_along_it_angstrom": [0.0, 0.78, 1.45, 2.26, 3.02, 3.71, 4.5], "uncorrected_energy_eV": [0.0, 0.07, 0.52, 1.75, 1.19, 1.07, 0.96], "lengths_angstrom": {"Zn48–O96": [2.01, 2.12, 2.64, 2.64, 2.79, 2.7, 2.32], "Zn48–Al157": [3.48, 3.3, 3.11, 2.98, 2.8, 2.72, 2.67], "O96–H274": [2.87, 2.62, 2.25, 1.36, 0.98, 0.98, 1.02], "Al157–H274": [1.82, 1.83, 2.03, 2.64, 3.2, 3.67, 4.1], "Al163–H274": [1.76, 1.81, 1.89, 2.09, 2.36, 2.37, 2.39], "O245–H274": [2.89, 2.91, 2.83, 2.59, 2.28, 1.81, 1.51]}}}, "hydrogen's_vibrations_in_r²SCAN": {"moving_atoms_with_all_others_held": ["H274"], "harmonic_modes_per_cm": {"start": [745, 838, 1520], "top": ["1322i", 973, 1034], "end": [1093, 1173, 2470]}, "zero_point_energy_to_add_eV": {"barrier": {"H": -0.068, "D": -0.048}, "reverse_barrier": {"H": -0.169, "D": -0.12}, "reaction_energy": {"H": 0.101, "D": 0.072}}}, "rates": {"about": "Estimates as (kT/h) exp(−barrier/kT), with any zero-point term above, and with no entropy or tunnelling. They are for atoms that already lie as at that end, so the supply of a reactant isn't in them. A barrier under 0.15 eV has none, nor has a path with no top between its ends, or an end that is held or that lies over a dip. The isotope ratio is from the harmonic partition functions of the modes above. An error of 0.1 eV is a factor of 18 at 125 °C, and of 6 at 400 °C.", "forward at 125 °C": {"log10_per_second": {"HSE06": -8.4, "HISS": -11.9, "r²SCAN": -8.4}, "spread_in_decades": 3.5, "rate_over_that_with_D_for_every_moving_H": 1.9}, "forward at 400 °C": {"log10_per_second": {"HSE06": 0.6, "HISS": -1.5, "r²SCAN": 0.6}, "spread_in_decades": 2.1, "rate_over_that_with_D_for_every_moving_H": 1.6}, "reverse at 125 °C": {"log10_per_second": {"HSE06": 3.9, "HISS": 3.5, "r²SCAN": 5.1}, "spread_in_decades": 1.6, "rate_over_that_with_D_for_every_moving_H": 4.1}, "reverse at 400 °C": {"log10_per_second": {"HSE06": 7.8, "HISS": 7.6, "r²SCAN": 8.5}, "spread_in_decades": 0.9, "rate_over_that_with_D_for_every_moving_H": 2.3}}, "electrons_in_HSE06": {"gap of amorphous InGaZn₄O₇, eV": 2.47, "start": {"iao_charges": {"H274": -0.29, "Al163": 1.24, "Al157": 1.25, "Zn48": 1.5, "O245": -1.01}}, "top": {"iao_charges": {"H274": 0.05, "Al163": 1.06, "Al157": 1.04, "Zn48": 1.47, "O245": -1.02}, "localised orbitals over the valence edge of amorphous InGaZn₄O₇": [{"eV": 0.41, "spin": "both", "filling": 1.0, "largest_shares": {"H274": 0.23, "O96": 0.17, "Al157": 0.09, "Al163": 0.08}}]}, "end": {"iao_charges": {"H274": 0.36, "Al163": 0.97, "Al157": 0.89, "Zn48": 1.32, "O245": -0.98}, "localised orbitals over the valence edge of amorphous InGaZn₄O₇": [{"eV": 0.43, "spin": "both", "filling": 1.0, "largest_shares": {"Zn48": 0.22, "Al163": 0.17, "Al157": 0.16, "O247": 0.06}}, {"eV": 4.82, "spin": "both", "filling": 0.0, "largest_shares": {"Al163": 0.1, "Zn48": 0.09, "Al157": 0.04, "O142": 0.02}}]}}, "ends_in_HSE06": {"start": [{"atom": "H274", "bonds_angstrom": {"Al163": 1.768, "Al157": 1.845}, "bond_angles_degrees": [145.2]}, {"atom": "Al163", "bonds_angstrom": {"O257": 1.711, "O245": 1.734, "H274": 1.768, "O116": 1.798}, "bond_angles_degrees": [104.1, 105.6, 110.7, 112.0, 112.2, 112.4]}, {"atom": "Al157", "bonds_angstrom": {"O137": 1.658, "O247": 1.673, "O265": 1.759, "H274": 1.845}, "bond_angles_degrees": [101.1, 105.7, 107.6, 109.5, 110.9, 121.4]}, {"atom": "Zn48", "bonds_angstrom": {"O142": 1.852, "O269": 1.888, "O96": 2.007}, "bond_angles_degrees": [96.6, 105.6, 125.5]}, {"atom": "O245", "bonds_angstrom": {"Al163": 1.734, "Al146": 1.786, "Zn61": 1.988}, "bond_angles_degrees": [102.1, 126.2, 129.0]}], "end": [{"atom": "H274", "bonds_angstrom": {"O96": 1.012}}, {"atom": "Al163", "bonds_angstrom": {"O257": 1.706, "O245": 1.788, "O116": 1.833}, "bond_angles_degrees": [98.5, 109.7, 111.6]}, {"atom": "Al157", "bonds_angstrom": {"O137": 1.68, "O247": 1.69, "O265": 1.787, "Zn48": 2.713}, "bond_angles_degrees": [79.1, 102.6, 105.0, 109.5, 111.7, 139.8]}, {"atom": "Zn48", "bonds_angstrom": {"O142": 1.953, "O269": 2.033, "Al157": 2.713}, "bond_angles_degrees": [100.5, 118.1, 136.9]}, {"atom": "O245", "bonds_angstrom": {"Al163": 1.788, "Al146": 1.833, "Zn61": 2.065}, "bond_angles_degrees": [102.9, 123.5, 127.5]}]}, "near_atoms_in_HSE06_angstrom": {"start": {"H274": [0.2, 0.43, 1.3], "O96": [-0.1, -0.52, -1.4], "Zn48": [-1.45, -0.98, 0.01], "Al163": [1.77, -0.38, 1.35], "Zn63": [-1.4, 0.67, -2.19], "O245": [1.83, -1.75, 0.3], "Al157": [-0.84, 1.79, 2.0], "O269": [-0.91, -2.65, 0.7], "Ga8": [-0.1, -2.04, -2.46], "O247": [-0.89, 2.86, 0.72], "O116": [3.06, 0.71, 0.74], "Al146": [0.86, -3.24, 0.44], "In22": [1.68, 0.32, -2.93], "O257": [2.0, -0.81, 2.99], "O265": [-2.43, 1.12, 2.34], "O234": [-0.8, -1.05, 3.38], "Al185": [2.95, 2.25, -0.19], "O78": [0.53, -3.54, -1.5], "Zn61": [3.56, -1.47, -0.65], "O137": [-0.23, 2.24, 3.48], "O91": [1.18, -1.57, -3.65], "O101": [0.71, -3.31, 2.43], "Al161": [0.77, -0.64, 4.25], "Al180": [4.62, 0.46, 1.68], "O255": [1.59, -4.87, 0.65], "O123": [3.76, -3.17, -1.66], "O228": [3.2, -3.64, 2.44]}, "top, those over 0.1 Å from the start": {"H274": [0.0, 0.0, 0.0], "O96": [0.06, -0.38, -1.31], "Zn48": [-1.77, -0.9, 0.52], "Al163": [1.65, -0.31, 1.2], "Zn63": [-1.42, 0.66, -2.06], "Al157": [-0.81, 1.66, 1.84], "Ga8": [-0.05, -1.97, -2.32], "O116": [3.06, 0.71, 0.64], "O257": [1.87, -0.53, 2.86], "O137": [-0.13, 2.11, 3.3]}, "end, those over 0.1 Å from the start": {"H274": [0.83, -0.97, -0.79], "O96": [0.2, -0.6, -1.49], "Zn48": [-1.22, -0.61, 0.41], "Al163": [1.62, -0.28, 1.35], "Zn63": [-1.42, 0.63, -2.08], "O245": [1.73, -1.66, 0.23], "Al157": [-0.84, 1.64, 1.88], "Ga8": [-0.05, -2.12, -2.59], "O247": [-0.96, 2.91, 0.78], "In22": [1.73, 0.31, -3.03], "O265": [-2.47, 1.16, 2.42], "O234": [-0.85, -1.1, 3.46], "O137": [-0.11, 2.13, 3.32], "O91": [1.22, -1.59, -3.76]}}, "run_times": ["r²SCAN relaxation in our DFT code (273 atoms): 41 s on 16 vCPUs (AMD EPYC).", "r²SCAN single point with a search for lower states in our DFT code, 4 runs (273 atoms): 156 to 239 s each on 16 vCPUs (AMD EPYC).", "sketches of the reaction's routes from a model of springs: 6 s on 2 vCPUs (AMD EPYC).", "searches for saddles and their ends with a learned potential, and not DFT (273 atoms): 39 s on one shared H100.", "r²SCAN single point in our DFT code, 4 runs (273 atoms): 50 to 91 s each on 16 vCPUs (AMD EPYC, Intel Xeon).", "r²SCAN relaxation of a reaction's end in our DFT code, 6 runs (273 atoms): 152 to 492 s each on 16 vCPUs (AMD EPYC, Intel Xeon).", "r²SCAN elastic band in our DFT code (273 atoms): 1,041 s on 16 vCPUs (AMD EPYC).", "HSE06 relaxation in our DFT code (273 atoms): 400 s on 16 vCPUs (AMD EPYC).", "HSE06 single point with a search for lower states in our DFT code (273 atoms): 607 s on 32 vCPUs (AMD EPYC).", "HSE06 relaxation of a reaction's end in our DFT code, 2 runs (273 atoms): 16 to 19 s each on one H200.", "HSE06 elastic band in our DFT code (273 atoms): 123 s on one H100.", "HSE06 single point with a search for lower states in our DFT code, 3 runs (273 atoms): 36 to 47 s each on one H200.", "HISS single point with a search for lower states in our DFT code, 2 runs (273 atoms): 64 to 72 s each on one H200.", "HISS single point with a search for lower states in our DFT code (273 atoms): 625 s on 32 vCPUs (AMD EPYC).", "HISS single point with a search for lower states in our DFT code (273 atoms): 57 s on one H100.", "r²SCAN displacements of hydrogen in our DFT code, 3 runs (273 atoms): 223 to 270 s each on 16 vCPUs (AMD EPYC)."]}